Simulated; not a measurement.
{"formula": "CsBrCl", "space_group": "I4/mmm", "property": "electric field gradients and quadrupole couplings", "method": {"name": "r²SCAN+rVV10", "program": "dft", "known_error": "In our tests on 74 crystals, 83 quadrupole couplings of various elements lay typically 10% from the measured ones, and within 25% four times in five, though small ones can be far off."}, "notes": ["The gradients are for atoms at rest. Vzz is the tensor's principal value of largest size. A coupling is the size of eQVzz/h, for the isotope's tabulated quadrupole moment Q (Stone, IAEA, INDC(NDS)-0833, 2021).", "The remaining notes are on the crystal's structure and ground state.", "The gap of a halide in r²SCAN+rVV10 is typically 25 to 35% too narrow, by our tests."], "structure": {"cell": {"a": 4.718, "c": 21.381}, "sites": [["Cs", "4e", 0, 0, 0.1513], ["Br", "4e", 0, 0, 0.4427], ["Cl", "4e", 0, 0, 0.3108]], "relaxed_in": "r²SCAN+rVV10", "starting_structure": "a calculated one from the Alexandria database"}, "values": {"sites": {"Cs": {"Vzz_1e21_V_per_m2": 2.92, "asymmetry": 0.0, "isotope": "133Cs", "quadrupole_coupling_size_MHz": 0.242, "highest_NQR_line_MHz": 0.052}, "Br": {"Vzz_1e21_V_per_m2": 87.1, "asymmetry": 0.0, "isotope": "79Br", "quadrupole_coupling_size_MHz": 650, "highest_NQR_line_MHz": 325}, "Cl": {"Vzz_1e21_V_per_m2": 8.79, "asymmetry": 0.0, "Vzz_axis": "along c (towards a neighbouring Br)", "isotope": "35Cl", "quadrupole_coupling_size_MHz": 17.4, "highest_NQR_line_MHz": 8.68}}}, "ground_state": {"method": "r²SCAN+rVV10", "program": "dft", "energy_above_hull_meV_per_atom": 25, "magnetic_order": "none"}, "notes_on_the_results": {"notes": ["By Löwdin's projections, Cl's p orbital along the axis of Vzz holds 1.71 electrons, and the two across it 1.85 each on average. These counts move charge from anions to cations, so they compare only between sites with like neighbours, and to about 0.03 electron. In our tests an imbalance of under 0.2 electron followed the gradient poorly.", "The remaining notes are on the crystal's structure and ground state.", "The crystal's relaxation began in space group C2/m with 6 atoms in the primitive cell, and ended within 0.03 Å of the higher symmetry of space group I4/mmm."]}, "run_times": {"this_property": ["r²SCAN+rVV10 single point with electric field gradients (6 atoms, 160 k-points): 27 s on 4 vCPUs (Intel Xeon).", "r²SCAN+rVV10 single point (6 atoms, 160 k-points): 10 s on 4 vCPUs (AMD EPYC).", "Together these used 2.5 vCPU-minutes."]}}